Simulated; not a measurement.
{"formula": "AcP3N6", "space_group": "Ibam", "property": "relaxed structure and formation energy", "method": {"name": "r²SCAN", "program": "dft", "known_error": "On compounds other than oxides and halides in our tests, it missed measured formation enthalpies by 0.06 eV per atom and volumes by 1.6% on average."}, "notes": ["A learned potential took the relaxation's first steps, and DFT finished it. No distortion of lower symmetry was looked for, except any that an order of spins or orbitals brings, so the crystal may be unstable against one.", "The values with spin–orbit coupling rest on a further run, with no atom moved. All the others leave it out.", "The hull is built from a list of measured and predicted phases of these elements, in the same method. Most of those were relaxed by a learned potential and then loosely by DFT, which in a few left the potential's cell as it was.", "A label such as P1 counts that element's sites, in the structure's order.", "The formation energy is relative to fcc Ac, black P (measured enthalpies usually start from red P or else from white P, which lies higher) and N₂ molecules.", "Our list of phases has no other structure of this formula, so none was compared.", "Actinium has no stable isotope, so this crystal is radioactive.", "The gap in r²SCAN is typically 20 to 30% too narrow, by our tests."], "structure": {"cell": {"a": 6.945, "b": 9.472, "c": 8.795}, "sites": [["Ac", "4a", 0, 0, 0.25], ["P", "4b", 0.5, 0, 0.25], ["P", "8j", 0.1095, 0.3174, 0], ["N", "8j", 0.0513, 0.1624, 0], ["N", "16k", 0.1487, 0.4065, 0.1503]], "relaxed_in": "r²SCAN", "before_relaxation": {"source": "a calculated one from the Alexandria database", "space_group": "Ibam", "cell": {"a": 6.982, "b": 9.527, "c": 8.829}, "sites": [["Ac", "4a", 0, 0, 0.25], ["P", "4b", 0.5, 0, 0.25], ["P", "8j", 0.1098, 0.3175, 0], ["N", "8j", 0.0503, 0.1625, 0], ["N", "16k", 0.1498, 0.4067, 0.1506]]}}, "values": {"formation_energy_eV_per_atom": -0.718, "energy_above_hull_meV_per_atom": 192, "cohesive_energy_eV_per_atom": 4.96, "band_gap_eV": 1.93, "gap_is_direct": false, "least_direct_gap_eV": 2.19, "density_g_per_cm3": 4.64, "volume_Å3_per_atom": 14.46, "magnetic_order": "none", "formation_energy_with_spin_orbit_eV_per_atom": -0.716, "band_gap_with_spin_orbit_eV": 1.94, "least_direct_gap_with_spin_orbit_eV": 2.18, "dimensions_of_bonding": 3, "is_polar": false, "nearest_neighbours_Å": {"P–N": 1.52, "Ac–N": 2.71}, "neighbours": {"Ac": "8 N (4 at 2.71 and 4 at 2.74 Å)", "P1": "4 N at 1.62 Å", "P2": "3 N (1 at 1.52 and 2 at 1.59 Å)", "N1": "1 P at 1.52 Å and 2 Ac at 2.71 Å", "N2": "2 P at 1.59 and 1.62 Å (129° apart) and 1 Ac at 2.74 Å"}, "lowest_mixture_of_other_formulas": [{"formula": "Ac2P3N7", "space_group": "C2/c", "share_of_atoms": 0.6, "formation_energy_eV_per_atom": -1.235, "structure_is_by_analogy": true}, {"formula": "P3N5", "space_group": "C2/c", "share_of_atoms": 0.4, "formation_energy_eV_per_atom": -0.421, "structure_is_from": "the Materials Project"}], "energy_above_that_mixture_meV_per_atom": 192}, "notes_on_the_results": {"notes": ["Through its 8 N, Ac shares edges with 2 Ac and 2 P, and corners with 8 P. Through its 4 N, P1 shares edges with 2 Ac, and corners with 4 P (P–N–P 129°). Through its 3 N, P2 shares corners with 4 Ac and 2 P (P–N–P 129°).", "The relaxed crystal is itself among the listed phases, one from Alexandria.", "No moments survive from a start with parallel spins.", "The band gap is indirect, from a point near k = (0, 0.63, 0) to Γ. The least direct gap lies at a point near k = (0, 0.2, 0). Here k is in the reciprocal axes of the conventional cell."]}, "run_times": {"relaxation_and_ground_state": ["The learned potential PET-MAD, first guess at the structure, which DFT may not use (20 atoms): 11 s on 4 vCPUs (AMD EPYC).", "r²SCAN single point (20 atoms, 32 k-points, spin-polarised): 4 s on one H100 GPU.", "r²SCAN single point (20 atoms, 144 k-points): 4 s on 16 vCPUs (AMD EPYC).", "r²SCAN single point (20 atoms, 3×3×3 k-mesh): 13 s on 4 vCPUs (Intel Xeon 6975P-C).", "r²SCAN relaxation (20 atoms, 32 k-points, 9 steps): 32 s on 16 vCPUs (AMD EPYC).", "r²SCAN single point with band energies, 2 runs (20 atoms, 32 k-points): 15 s (bands at 52 k-points) and 25 s (bands at 36 k-points) on 4 vCPUs.", "r²SCAN+SOC single point with band energies (20 atoms, 3×3×3 k-mesh, bands at 11 k-points): 1.8 min on 4 vCPUs (AMD EPYC).", "Together these used 21 vCPU-minutes and 4 s of an H100."]}}